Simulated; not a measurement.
{"formula": "FeInGaO4", "space_group": "Imma", "property": "refractive index and optical absorption", "method": {"name": "r²SCAN+U by independent particles, moved to HSE06's gap, without excitons, local fields, phonons or spin–orbit coupling", "program": "dft", "known_error": "We have no test on magnets, and in our tests on 54 other crystals with direct gaps over 1.2 eV, it missed the refractive index measured below the gap by 3% on average."}, "notes": ["In a magnet one shift for all transitions is crude, and those within an ion's own shell, which colour many such crystals, are missing.", "Spin–orbit coupling, which is left out, may change the gap and this spectrum.", "The onsets share the error of HSE06's gap. In our tests on 44 magnetic insulators of 3d metals, HSE06 missed the measured gap, mostly an edge of absorption, by 0.7 eV on average, and was usually too wide.", "The remaining notes are on the crystal's structure and ground state.", "In our tests on oxides, the gap in r²SCAN with a U missed measured ones by 0.5 eV on average, and was about as often too wide as too narrow.", "r²SCAN+U can choose the wrong magnetic order, or give one to a crystal that really has none."], "caution": "Some of these results are doubtful; see the notes after them.", "values": {"refractive_index_at_long_wavelengths": 2.01, "electronic_permittivity": 4.05, "refractive_index_at_589_nm": 2.07, "refractive_index_at_589_nm_by_polarisation": {"along a": 2.06, "along b": 2.08, "along c": 2.07}, "birefringence_at_long_wavelengths": 0.02, "birefringence_at_589_nm": 0.02, "abbe_number": null, "onset_of_direct_absorption_at_1_per_μm_eV": 3.06, "onset_above_band_gap_eV": 1.82, "onset_of_direct_absorption_at_10_per_μm_eV": 4.12, "direct_absorption_at_589_nm_per_μm": 0.48, "efficiency_of_an_ideal_solar_cell_0.5_μm_thick_by_direct_absorption_percent": 8.8}, "structure": {"cell": {"a": 5.993, "b": 6.245, "c": 8.646}, "sites": [["Fe", "4c", 0.25, 0.25, 0.25], ["In", "4a", 0, 0, 0], ["Ga", "4e", 0, 0.25, 0.6308], ["O", "8h", 0, 0.0017, 0.2508], ["O", "8i", 0.2499, 0.25, 0.4988]], "relaxed_in": "r²SCAN+U (U = 2.5 eV on Fe)", "starting_structure": "a calculated one from the Alexandria database"}, "ground_state": {"method": "r²SCAN+U", "program": "dft", "energy_above_hull_meV_per_atom": 25, "magnetic_order": "antiferromagnetic"}, "notes_on_the_results": {"notes": ["Every transition is moved up by 0.48 eV, which makes the least direct gap 1.24 eV, as in HSE06. That is also its band gap.", "The transition across r²SCAN+U's least direct gap is forbidden or nearly so: its Kane energy 2|p|²/m is under 0.01 eV. The first transition at that point whose mean Kane energy is 1 eV or more lies 2.13 eV higher.", "Direct absorption that is under 1 per μm, but can still matter in a thick piece, begins at the least direct gap of 1.24 eV.", "Some polarisation reaches 1 per μm at 3.03 eV, and at 3.11 eV all of them do, a spread of 0.08 eV. By axis, it is first reached at 3.11 eV along a, 3.05 eV along b and 3.03 eV along c.", "Up to 8 eV, the mean ε₂, smoothed by 0.1 eV, has a peak of 3.3 at 7.3 eV.", "Light of 589 nm lies above the direct gap, so the index there is the real part of a complex one, which we haven't tested and which can change fast with the wavelength. The mean index rises by 0.0371 from 656 to 486 nm, for an Abbe number of 28.9, which doesn't count, since the crystal absorbs at or near those wavelengths.", "Sunlight (AM1.5G) offers 38.1 mA/cm² above the band gap of 1.24 eV, of which a film 500 nm thick on a mirror, with no reflection at its front, absorbs 10.6. With only the radiative loss of a perfect absorber with that gap, a film's efficiency would be 8.8%.", "The remaining notes are on the crystal's structure and ground state.", "The lowest calculated mixture of competing phases rests on the fitted energy of Fe, with which that metal's compounds are usually off by 0.1 eV for each of its atoms, and seldom by over 0.3. Alloys and other metal-rich compounds of Fe are left out in r²SCAN+U, and one of them might lower the mixture."]}, "run_times": {"this_property": ["HSE06 single point with band energies, 2 runs (28 atoms, 24 k-points, bands at 4 k-points, spin-polarised): 65 to 73 s each on 16 vCPUs (AMD EPYC).", "PBEsol+U single point, 2 runs (28 atoms, 8 k-points, spin-polarised): 10 to 12 s each on 4 vCPUs (AMD EPYC).", "PBEsol+U search for the lowest filling of the orbitals (28 atoms, 8 k-points, spin-polarised, light settings): 65 s on 4 vCPUs (AMD EPYC).", "r²SCAN+U single point with independent-particle optics (28 atoms, 108 k-points, 227 bands, k·p interpolation between the k-points, spin-polarised): 86 s on 16 vCPUs (AMD EPYC).", "r²SCAN+U single point with independent-particle optics (28 atoms, 108 k-points, 1 k-point for the optics, 55 empty bands, spin-polarised): 76 s on 16 vCPUs (AMD EPYC).", "Together these used 86 vCPU-minutes."]}}